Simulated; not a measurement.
{"formula": "NaB6C6N12H30I", "space_group": "R-3", "property": "band gap", "method": {"name": "HSE06, without phonons or spin–orbit coupling, but for the values that name the coupling", "program": "dft", "known_error": "In our tests on crystals of molecules or rare-gas atoms, HSE06's gap was 2 to 4.6 eV narrower than our G₀W₀'s and 3.8 narrower than one measured band gap, though 0.3 above one edge of absorption."}, "notes": ["The change that spin–orbit coupling makes to the gap is from HSE06 made self-consistent with it.", "Coordinates of k are in the reciprocal axes of the conventional cell."], "values": {"band_gap_eV": 5.35, "gap_type": "direct", "valence_top_at": "zone-boundary point k = (0, 0, 1.5)", "conduction_bottom_at": "zone-boundary point k = (0, 0, 1.5)", "least_direct_gap_eV": 5.35, "band_gap_with_spin_orbit_eV": 5.14, "least_direct_gap_with_spin_orbit_eV": 5.14}, "structure": {"cell": {"a": 10.873, "c": 16.322}, "sites": [["Na", "3a", 0, 0, 0], ["B", "18f", 0.0613, 0.2524, 0.2431], ["C", "18f", -0.002, 0.1963, 0.1555], ["N", "18f", 0.0097, 0.2993, 0.6024], ["N", "18f", 0.0436, 0.8486, 0.9094], ["H", "18f", -0.0054, 0.8438, 0.7081], ["H", "18f", 0.0076, 0.2686, 0.6617], ["H", "18f", 0.0136, 0.7514, 0.0679], ["H", "18f", 0.0411, 0.2414, 0.5675], ["H", "18f", 0.0348, 0.5565, 0.9055], ["I", "3b", 0, 0, 0.5]], "relaxed_in": "r²SCAN+rVV10", "starting_structure": "a measured one from the Crystallography Open Database"}, "ground_state": {"method": "r²SCAN+rVV10", "program": "dft", "energy_above_hull_meV_per_atom": 295, "band_gap_eV": 4.48, "band_gap_with_spin_orbit_eV": 4.3, "magnetic_order": "none"}, "notes_on_the_results": {"notes": ["The remaining notes are on the crystal's structure and ground state.", "Its volume ends 7% smaller than in the measured structure from which it began. The calculation leaves out thermal and zero-point expansion."]}, "run_times": {"this_property": ["HSE06 single point with band energies, 2 runs (56 atoms): 17 s (9 k-points, bands at 1 k-point) and 30 s (3×3×3 k-mesh, bands at 3 k-points) on 16 vCPUs (AMD EPYC).", "HSE06+SOC single point with band energies (56 atoms, 9 k-points, bands at 1 k-point): 58 s on 32 vCPUs (AMD EPYC).", "Together these used 43 vCPU-minutes."]}}